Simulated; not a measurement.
{"formula": "ZnIn2S4", "space_group": "R3m", "property": "spin–orbit splittings at the band edges", "method": {"name": "r²SCAN with spin–orbit coupling", "program": "dft", "known_error": "In our tests on 11 semiconductors with no atom heavier than tellurium, r²SCAN's split-off energies were typically 5% under the measured ones (in Carrier and Wei, arXiv:cond-mat/0403409), while its gaps are usually too narrow, and its spin splittings have had only one test against measurement (Sakano et al., arXiv:1205.3005)."}, "notes": ["The bands, and so the gap, were made self-consistent with spin–orbit coupling, with no atom moved.", "Coordinates of k are in the reciprocal axes of the conventional cell.", "The remaining notes are on the crystal's structure and ground state.", "A real form can lie above another if it is made at high pressure or temperature. DFT can also misrank two forms, as r²SCAN puts rutile above anatase, and hcp Co above bcc."], "caution": "The crystal's structure or ground state is in some doubt; see the notes after the results.", "structure": {"cell": {"a": 3.875, "c": 36.669}, "sites": [["Zn", "3a", 0, 0, 0], ["In", "3a", 0, 0, 0.2292], ["In", "3a", 0, 0, 0.4542], ["S", "3a", 0, 0, 0.092], ["S", "3a", 0, 0, 0.3473], ["S", "3a", 0, 0, 0.5207], ["S", "3a", 0, 0, 0.9299]], "relaxed_in": "r²SCAN+rVV10", "starting_structure": "a measured one from the Crystallography Open Database"}, "values": {"r²SCAN_gap_without_the_coupling_eV": 0.58, "r²SCAN_gap_with_the_coupling_eV": 0.57, "valence_top_at": "zone-boundary point k = (0, 0, 1.5)", "conduction_bottom_at": "Γ", "valence_spin_splitting_meV": 0, "valence_spin_splitting_coefficient_α_eV_Å": "under 0.05", "conduction_spin_splitting_meV": 0, "conduction_spin_splitting_coefficient_α_eV_Å": "under 0.05"}, "measured": ["Measured: band gap 2.99 eV (single crystal, 91 K, optical absorption).", "Measured: band gap 2.86 eV (single crystal, optical absorption at room temperature).", "Measured: optical gap 2.99 eV (from a fit that assumes a direct allowed transition, at 91 K, by optical absorption, on a single crystal)."], "ground_state": {"method": "r²SCAN+rVV10", "program": "dft", "energy_above_hull_meV_per_atom": 79, "magnetic_order": "none"}, "notes_on_the_results": {"notes": ["Without the coupling, neither edge is a threefold level that lies clear of the other bands, so no split-off energy is given.", "Spins at the valence edge: the band's two branches lie within 1 meV of each other. Near the zone-boundary point k = (0, 0, 1.5) they have no splitting that is linear in k, or one with a coefficient under 0.05 eV Å.", "Spins at the conduction edge: the band's two branches lie within 1 meV of each other. Near Γ they have no splitting that is linear in k, or one with a coefficient under 0.05 eV Å. The fit gives about 0.013, which is too small to be resolved here.", "The remaining notes are on the crystal's structure and ground state.", "The crystal lies 79 meV per atom above another structure of this formula, one from the Materials Project in space group Fd-3m.", "At its size, the gap in r²SCAN+rVV10 is typically 20 to 40% too narrow, by our tests, and can be under half the real one."]}, "run_times": {"this_property": ["r²SCAN single point, 2 runs (7 atoms): 6 s (100 k-points) and 9 s (256 k-points) on 4 vCPUs (AMD EPYC).", "r²SCAN single point with band energies, 2 runs (7 atoms, 128 k-points): 8 s (bands at 7 k-points) and 17 s (bands at 88 k-points) on 4 vCPUs (AMD EPYC).", "r²SCAN+SOC single point with band energies (7 atoms, 98 k-points, with a search for the band edges over many further k-points): 12 s on 16 vCPUs (AMD EPYC).", "Together these used 5.9 vCPU-minutes."]}}